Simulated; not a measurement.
{"formula": "Sr7Ca3", "space_group": "C2/m", "property": "orbital make-up of the electronic states", "method": {"name": "r²SCAN, with Löwdin's projections of the states", "program": "our DFT code", "known_error": "In our tests on 61 crystals, our DFT code and VASP agreed within 0.05 eV on a centre and 1 point on a share nine times in ten, but another choice of orbitals often changes a share by 10 to 60% of itself, and typically moves a centre by 0.1 eV, or by 0.3 for an early metal's d and 0.7 for a metal's p."}, "notes": ["Our DFT code projects the states on free atoms' orbitals, made orthogonal by Löwdin's method, and our own script averages over energy, so counts and shares are approximate."], "caution": "The crystal's structure or ground state is in some doubt; see the notes after the results.", "values": {"shares_at_the_fermi_level_percent": null}, "structure": {"cell": {"a": 23.766, "b": 4.781, "c": 9.297, "beta": 101.28}, "sites": [["Sr", "2a", 0, 0, 0], ["Sr", "4i", 0.2032, 0, 0.6103], ["Sr", "4i", 0.4001, 0, 0.2007], ["Sr", "4i", 0.3983, 0, 0.6987], ["Ca", "2c", 0, 0, 0.5], ["Ca", "4i", 0.2015, 0, 0.0916]], "relaxed_in": "r²SCAN", "starting_structure": "a calculated one from the Alexandria database"}, "ground_state": {"method": "r²SCAN", "program": "our DFT code", "energy_above_hull_meV_per_atom": 10, "magnetic_order": "none"}, "notes_on_the_results": {"notes": ["This analysis names no shell of its elements.", "A run for this analysis departs from the ground state's: the energy differs by over 25 meV per atom. So one of the two isn't converged, or they are in different states. For that reason its figures, which follow, don't count as the crystal's values. States at the Fermi level, per eV and per atom of each element: Sr 4d 0.350 and Ca 3d 0.225. So the states there are 60% Sr 4d, 17% Ca 3d and 23% in other orbitals. The d shells of Sr and Ca are wide enough to take in part of their neighbours' states, so their shares can be too high. All the states, of both spins, per eV and atom: 0.406 at the Fermi level. Below it they average 0.994 over 0.3 eV and 0.823 over 1.5 eV, and above it 1.973 and 1.656. Averaged over about 0.1 eV, the curve that gives those means has 1.481 at its own Fermi level, so the figures at the Fermi level depend much on how the states are smeared and sampled. Within 1.5 eV of the Fermi level, and averaged over about 0.1 eV, that density is highest (2.09) at +0.15 eV. It is lowest (0.58) at the lower end of that range.", "The remaining notes are on the crystal's structure and ground state.", "The crystal's relaxation moved far from the starting structure.", "No moments are counted, by the atomic spheres and the net moment, but the run that gives the ground state's energy is spin-polarised, which the real crystal may not be. Its spin density's absolute value adds up to 0.44 μB per atom. Other results here may be for a state without spin."]}, "run_times": {"this_property": ["Our DFT code, r²SCAN single point with density of states, 2 runs (10 atoms, 1,568-point k-mesh for the density of states, spin-polarised): 16 min (256 k-points) and 20 min (864 k-points) on 16 vCPUs (AMD EPYC)."]}}